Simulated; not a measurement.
{"formula": "Ti2MoIr", "space_group": "P4/mmm", "property": "Bader charges", "method": {"name": "r²SCAN, with Bader's analysis of the density", "program": "our DFT code", "known_error": "In our tests on over 100 crystals, our DFT code's and VASP's mean charges of an element differed by 0.01 e in the median, and by about 0.3 e at most, in perchlorates, where our DFT code's match a calculation with all the electrons."}, "notes": ["A Bader charge is not an oxidation state: in a salt it's usually smaller, and in an alloy it also counts how the atoms share the space.", "Our own script averages the atoms' charges, and gives any maximum of the density on a bond between two like atoms of a non-metal or metalloid to those atoms.", "Electrons between the atoms, as in an electride, count as an atom's unless the density has a maximum there.", "The values leave out spin–orbit coupling."], "values": {"mean_charges_e": {"Ti": 1.33, "Mo": -0.68, "Ir": -1.99}, "mean_basin_volumes_Å3": {"Ti": 9.4, "Mo": 18.7, "Ir": 22.8}}, "structure": {"cell": {"a": 4.423, "c": 3.083}, "sites": [["Ti", "2e", 0, 0.5, 0.5], ["Mo", "1a", 0, 0, 0], ["Ir", "1c", 0.5, 0.5, 0]], "relaxed_in": "r²SCAN", "starting_structure": "a calculated one from the Open Quantum Materials Database"}, "ground_state": {"method": "r²SCAN", "program": "our DFT code", "energy_above_hull_meV_per_atom": 15, "magnetic_order": "none"}, "notes_on_the_results": {"notes": ["The remaining notes are on the crystal's structure and ground state.", "The crystal lies 15 meV per atom above another structure of this formula, one from the Materials Project in space group Fm-3m."]}, "run_times": {"this_property": ["Our DFT code, r²SCAN single point with Bader charges (4 atoms, 3,388 k-points): 21 s on 4 vCPUs (AMD EPYC)."]}}